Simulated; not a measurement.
{"formula": "Ra2CeNbO6", "space_group": "C2/m", "property": "orbital make-up of the electronic states", "method": {"name": "r²SCAN+U (U = 1 eV on Ce), with Löwdin's projections of the states", "program": "dft", "known_error": "We haven't tested it with a U on an f shell, and without a U another choice of orbitals often changes a share by 10 to 60% of itself, and typically moves a centre by 0.1 eV, or by 0.3 for an early metal's d and 0.7 for a metal's p."}, "notes": ["The DFT code projects the states on free atoms' orbitals, made orthogonal by Löwdin's method, and our own script averages over energy, so counts and shares are approximate.", "A shell's centre is the mean energy of the middle 80% of its filled states, over all its element's atoms, and its marks are the means around their 10% and 90% points. Its count includes its share of the bonds, so a formally empty shell has one too.", "What a shell has below the lowest energy that is counted, as in the 2s bands of N, O and F, is left out, so its count can be short.", "Energies are from the valence-band top, and states are counted down to −12 eV. A shell may have gaps between its marks, so its centre is a mean and needn't be a level. Weight in a distant band can pull a mark far out, and the centre too.", "The U lowers the filled states of the shell that it acts on and raises the empty ones, so these figures depend on its size.", "The shares of the highest filled and the lowest empty state are means over any states that are degenerate with them. Those within 0.3 eV can differ, since a flatter band nearby can outweigh that state.", "The rest of the states lies in shells that aren't named, such as most elements' outer s, or in no orbital, as between the atoms. Most metals' empty p shells aren't projected on, so their neighbours' counts and shares take in part of that weight.", "The empty d shell of Ra is projected on for the shares, and not for the counts.", "The d shells of Ra and Ce are wide enough to take in part of the neighbours' states, so their weight in the filled states can be too high.", "These states are calculated without spin–orbit coupling, which would split Ce 4f.", "The remaining notes are on the crystal's structure and ground state.", "Nearly all the compounds of Ra from which the hull is built are copies of like elements' compounds, so a missing competing phase is likelier than usual.", "In our tests on UO₂, CeO₂ and CeF₃, the gap in r²SCAN+U was about 1 to 3 eV too narrow (against the measured gaps in Chen and Kaltsoyannis, J. Phys. Chem. C 126, 11426, 2022; Lukens et al., Chemical Science, 2023; and Itoh et al., Journal of Luminescence, 2009).", "r²SCAN+U can choose the wrong magnetic order, or give one to a crystal that really has none."], "caution": "The crystal's structure or ground state is in some doubt; see the notes after the results.", "values": {"filled_shells": {"Ce 5d": {"electrons_per_atom": 1.2, "centre_eV": -5.05, "lower_mark_eV": -6.6, "upper_mark_eV": -3.8}, "Ce 4f": {"electrons_per_atom": 1.3, "centre_eV": -0.48, "lower_mark_eV": -4.1, "upper_mark_eV": 0.0}, "Nb 4d": {"electrons_per_atom": 2.5, "centre_eV": -5.97, "lower_mark_eV": -6.6, "upper_mark_eV": -5.4}, "O 2p": {"electrons_per_atom": 4.9, "centre_eV": -4.45, "lower_mark_eV": -6.1, "upper_mark_eV": -3.3}}, "shares_within_0.3_eV_of_the_valence_band_top_percent": {"Ce 4f": 99, "Ra 6d": 1}, "shares_within_0.3_eV_of_the_conduction_band_bottom_percent": {"Nb 4d": 59, "Ce 5d": 23, "Ra 6d": 7, "O 2p": 7, "Ce 4f": 1, "the rest": 3}, "shares_of_the_highest_filled_state_percent": {"Ce 4f": 99, "Ra 6d": 1}, "shares_of_the_lowest_empty_state_percent": {"Nb 4d": 62, "Ce 5d": 25, "Ra 6d": 7, "O 2p": 2, "the rest": 3}, "other_spins_edge_below_the_valence_band_top_eV": 3.05, "other_spins_edge_above_the_conduction_band_bottom_eV": 0.06, "top_and_bottom_have_opposite_spins": false}, "structure": {"cell": {"a": 10.666, "b": 6.156, "c": 6.177, "beta": 125.32}, "sites": [["Ra", "4i", 0.2496, 0, 0.7489], ["Ce", "2a", 0, 0, 0], ["Nb", "2d", 0, 0.5, 0.5], ["O", "4i", 0.2708, 0, 0.2389], ["O", "8j", 0.0164, 0.2699, 0.2876]], "relaxed_in": "r²SCAN+U (U = 1 eV on Ce)", "starting_structure": "a guess, made by putting other elements into another crystal's structure, with its cell estimated from like compounds, by learned potentials and a fit to DFT's volumes"}, "ground_state": {"method": "r²SCAN+U", "program": "dft", "energy_above_hull_meV_per_atom": 0, "magnetic_order": "ferromagnetic", "kind_of_order_is_decided_in_this_method": false}, "notes_on_the_results": {"notes": ["The remaining notes are on the crystal's structure and ground state.", "The magnetic order is undecided, since the lowest states are too close to rank with confidence.", "The electrons with a U may settle in several states, and this is the lowest that a search found in this cell."]}, "run_times": {"this_property": ["r²SCAN+U single point with density of states, 2 runs (10 atoms, 7×7×7 k-mesh, 13×13×13 k-mesh for the density of states, spin-polarised): 2.2 to 4.1 min each on 16 vCPUs (Intel Xeon).", "Of these, the runs added for the analysis of the shells (methods run: r²SCAN+U) used 66 vCPU-minutes.", "Of these, the runs added for the analysis of the band edges (methods run: r²SCAN+U) used 35 vCPU-minutes.", "A calculation may also rest on runs that weren't added for it."]}}